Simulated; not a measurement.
{"formula": "Ca3SnSe4", "space_group": "P4/mmm", "property": "effective masses", "method": {"name": "r²SCAN+rVV10 without spin–orbit coupling or phonons, as the bare bands' conductivity masses, averaged over each edge's carriers at 300 K", "program": "The DFT code and BoltzTraP2 26.3.1", "known_error": "In our tests against HSE06 with spin–orbit coupling, r²SCAN's mean masses were 8% off for the electrons of 12 semiconductors and 13% off for the holes of nine, which were mostly too light."}, "notes": ["A carrier's mass is the harmonic mean over directions.", "The distance to the next band is the least at one k-point, among the states within 0.1 eV of the edge.", "Spin–orbit coupling on its heavy atoms can change the masses markedly.", "Values are capped at 50 mₑ. A heavier mass is only rough, and the interpolation's noise can make it far too light."], "caution": "The crystal's structure or ground state is in some doubt; see the notes after the results.", "values": {"electron_mass_mₑ": 0.14, "electron_masses_by_direction_mₑ": {"in the ab plane": 0.093, "along c": 5.0}, "electron_density_of_states_mass_mₑ": 0.45, "effective_density_of_conduction_states_at_300_K_per_cm3": 7.6e+18, "conduction_bottom_at": "X", "distance_to_the_next_conduction_band_eV": 0.76, "hole_mass_mₑ": 0.1, "hole_masses_by_direction_mₑ": {"in the ab plane": 0.069, "along c": "over 50"}, "hole_density_of_states_mass_mₑ": 0.58, "effective_density_of_valence_states_at_300_K_per_cm3": 1.1e+19, "valence_top_at": "R", "distance_to_the_next_valence_band_eV": 2.35}, "structure": {"cell": {"a": 4.193, "c": 11.908}, "sites": [["Ca", "1a", 0, 0, 0], ["Ca", "2h", 0.5, 0.5, 0.2494], ["Sn", "1b", 0, 0, 0.5], ["Se", "1c", 0.5, 0.5, 0], ["Se", "1d", 0.5, 0.5, 0.5], ["Se", "2g", 0, 0, 0.2478]], "relaxed_in": "r²SCAN+rVV10", "starting_structure": "a calculated one, made by putting other elements into a structure from the Materials Project or the Crystallography Open Database and relaxing it with the learned potential PET-OMat"}, "ground_state": {"method": "r²SCAN+rVV10", "program": "dft", "energy_above_hull_meV_per_atom": 22, "magnetic_order": "none"}, "notes_on_the_results": {"notes": ["The valence band comes within 0.02 eV of its top at X too.", "Holes, whose edge lies at R: 0.069 mₑ in the ab plane and 2000 along c, with a harmonic mean of 0.10. Their band comes within 0.02 eV of that edge at X, where the gap counts as direct. Their density-of-states mass, with all bands and valleys, is 0.58 mₑ. At the edge's own wavevector, the next band lies 2.44 eV lower. Among the states within 0.1 eV of the edge, that vertical distance falls to about 2.35 eV.", "The remaining notes are on the crystal's structure and ground state.", "In r²SCAN+rVV10, a gap as narrow as this crystal's is often half the real one, or less."]}, "run_times": {"this_property": ["r²SCAN+rVV10 single point with band energies, 2 runs (8 atoms, 50 k-points): 13 s (bands at 40 k-points) and 19 s (bands at 78 k-points) on 4 vCPUs (AMD EPYC).", "r²SCAN+rVV10 single point with band energies, 4 runs (8 atoms, 50 k-points): from 11 s (bands at 253 k-points) to 21 s (bands at 320 k-points) on 16 vCPUs (AMD EPYC), summing to 64 s.", "BoltzTraP2, band interpolation and Boltzmann transport (8 atoms, 2 bands, 494 irreducible k-points): 11 s on 4 vCPUs (AMD EPYC).", "Together these used 20 vCPU-minutes."]}}